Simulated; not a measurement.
{"title": "Surface group's replacement, on hydroxylated rutile SnO₂(110), with 4.7 terminal OH and 4.7 bridging OH per nm²: CF₃COOH replaces a surface OH with O₂CCF₃, releasing H₂O", "sort": "surface group's replacement", "process": "Steps of this sort occur in a surface's treatment before or during atomic layer deposition. These molecules and this surface are one of many combinations that were calculated for comparison, and need not be a working process.", "equation": "OH* + CF₃COOH → O₂CCF₃* + H₂O", "notation": "A star marks what is bound to the surface.", "surface": "hydroxylated rutile SnO₂(110), with 4.7 terminal OH and 4.7 bridging OH per nm²", "molecules": ["CF₃COOH, trifluoroacetic acid", "H₂O, water"], "series": [{"series": "on several surfaces: CF₃COOH replaces a surface OH with O₂CCF₃, releasing H₂O", "what_changes": "the surface", "here": "hydroxylated rutile SnO₂(110), with 4.7 terminal OH and 4.7 bridging OH per nm²"}, {"series": "on hydroxylated rutile SnO₂(110), with 4.7 terminal OH and 4.7 bridging OH per nm²: HY replaces a surface OH with Y, releasing H₂O", "what_changes": "the molecule HY", "here": "CF₃COOH"}], "method": {"slab": "The slab was cut from the bulk crystal, with 4 trilayers, of which the lowest 2 are held. Water was split on it, at places that were sought with the learned potential PET-MAD and ranked in r²SCAN+rVV10. Its back has the same ending, which is held too. The cell has r²SCAN+rVV10's own lattice constants. Binding on this face changes with the number of layers. On the bare slab, split water is bound about 0.1 eV (6%) more weakly than with five or six. For this record DFT relaxed all but the 90 held atoms of the slab's 180 (Sn₄₈H₂₄O₁₀₈), in a periodic cell of 11.71 by 11.71 Å at 70° (1.29 nm²) that is 32.5 Å high.", "dft": "Plane-wave PAW DFT in our DFT code, with a cutoff of 570 eV (around which the plane waves fade out), the Γ point alone, Gaussian smearing of 0.01 eV and a dipole correction. Each gas is one molecule in a box, at the same cutoff. Structures were converged on r²SCAN+rVV10's own forces, to 0.03 eV/Å unless a doubt says otherwise, by our optimiser, in which a learned potential only chooses the next point. Each energy is then a single point with a search for lower electronic states, magnetic ones included. The values in HSE06-D3(BJ), rev-vdW-DF2, RPBE and ωB97M-V are such single points on r²SCAN+rVV10's structures, and not those methods' own minima or saddles. RPBE has no dispersion term, so can put a state that dispersion binds, as it does a large adsorbed molecule, far too high. The values on a finer k-mesh are single points on the same structures. VASP 6.6.1 repeated r²SCAN+rVV10's single points, with its own PAW datasets and a cutoff of 600 eV.", "search": "Paths were searched with the potential PET-MAD (PET-MAD-S 1.6, learned from r²SCAN without spin), with D3(BJ) added. From 2 choices of reacting atoms it relaxed 213 poses with the bonds half made, tried to climb from 25 of them to saddles, and drove the bonds from 20 other starts, and found 44 paths, repeats included. The choices were of these sorts: in place of an OH bonded to one Sn, with the molecule's hydrogen going straight to the OH; in place of an OH bonded to one Sn, with the acid's other oxygen binding. A second learned potential made 132 further searches for saddles and relaxed 200 poses of the adsorbed gas. 10 of the lowest paths were then tried in DFT. The record gives one that runs downhill from the gas if there is one, and otherwise the lowest, preferring those without side reactions. Each saddle has a negative curvature in DFT, and was followed down on both sides. A lower path, or another reaction altogether, may exist. Any barrier between the gas and the path's start wasn't searched for in DFT.", "zero_point_terms": "They are harmonic, from the vibrations of 16 atoms at and around the reacting bonds, with all the others held. Each is for r²SCAN+rVV10's own states, and needn't suit a method whose value is between others.", "warnings": "The optimiser's points go through the program's interface for dynamics, which can warn of a trajectory's energy whenever the search jumps to an unrelated structure. A real change of electronic state at a given structure shows against its single point, and is then listed as a doubt."}, "known_errors": ["This sort of step hasn't been checked against measurements. Where 17 of our saddles' energies from the gas were set against experiments, mostly for small molecules on silicon and metals, r²SCAN+rVV10 was off by 0.38 eV on average (70% of their mean size), and too low in 16. On the same structures the error was 0.30 eV (55%) in rev-vdW-DF2, 0.28 eV (51%) in RPBE.", "In 97 random steps of this kind, searched with one potential, a second search with twice the tries found a path more than 0.1 eV lower, or one with no barrier, in 16, where barriers averaged 0.9 eV. Three slower ones hadn't ended, and neither search can find a mechanism that wasn't among its routes.", "On our structures, mostly of non-metals, VASP's single points repeated 133 of r²SCAN+rVV10's barriers to 0.008 eV on average (1% of their mean size), and 159 reaction energies to 0.012 eV (1%). A finer k-mesh moved such values by under 0.01 eV on average (under 1%), and by 0.17 eV at most.", "Energies are electronic ones, extrapolated to no smearing, with no zero-point, thermal or entropy terms and no spin–orbit coupling. They hold for this slab and coverage, and the slab's size wasn't varied for this case."], "reacting_bonds": {"site_and_mechanism": "in place of an OH bonded to one Sn, with the acid's other oxygen binding", "bonds_to_form": ["H188–O174", "Sn144–O183"], "bonds_to_break": ["O181–H188"], "bonds_free_to_break_or_stay": ["Sn144–O174"]}, "outcome": "One saddle was found on the path.", "values": [{"quantity": "barrier", "definition": "The energy of the saddle less that of the adsorbed complex. The path itself starts 0.05 eV above the latter, and no barrier between those two was calculated.", "eV": {"r²SCAN+rVV10": 0.88, "HSE06-D3(BJ)": 0.98, "rev-vdW-DF2": 0.91, "RPBE": 1.26, "ωB97M-V": 0.91, "r²SCAN+rVV10 on a finer k-mesh": 0.87, "r²SCAN+rVV10 in VASP": 0.88}, "agreement": "The slab's 4 methods with dispersion span 0.10 eV, or 11% of r²SCAN+rVV10's value.", "zero_point_term_to_add_eV": {"r²SCAN+rVV10": 0.0}}, {"quantity": "saddle's energy from the gas", "definition": "The energy of the saddle less that of the reactants apart. It's negative where the saddle lies below the gas's level.", "eV": {"r²SCAN+rVV10": -0.01, "HSE06-D3(BJ)": 0.13, "rev-vdW-DF2": 0.14, "RPBE": 1.13, "ωB97M-V": 0.1, "r²SCAN+rVV10 on a finer k-mesh": -0.01, "r²SCAN+rVV10 in VASP": -0.02}, "agreement": "The slab's 4 methods with dispersion lie on both sides of zero, and span 0.15 eV.", "zero_point_term_to_add_eV": {"r²SCAN+rVV10": 0.02}}, {"quantity": "reverse barrier", "definition": "The energy of the saddle less that of the path's end.", "eV": {"r²SCAN+rVV10": 0.81, "HSE06-D3(BJ)": 0.89, "rev-vdW-DF2": 0.74, "RPBE": 0.94, "ωB97M-V": 0.93, "r²SCAN+rVV10 on a finer k-mesh": 0.81, "r²SCAN+rVV10 in VASP": 0.81}, "agreement": "The slab's 4 methods with dispersion span 0.19 eV, or 23% of r²SCAN+rVV10's value.", "zero_point_term_to_add_eV": {"r²SCAN+rVV10": 0.01}}, {"quantity": "adsorption energy", "definition": "The energy of the adsorbed complex less that of the reactants apart. It's negative where the gas binds, before it reacts. Only places near the reacting sites were searched.", "eV": {"r²SCAN+rVV10": -0.88, "HSE06-D3(BJ)": -0.84, "rev-vdW-DF2": -0.77, "RPBE": -0.13, "ωB97M-V": -0.82, "r²SCAN+rVV10 on a finer k-mesh": -0.88, "r²SCAN+rVV10 in VASP": -0.9}, "agreement": "The slab's 4 methods with dispersion agree on the sign, and span 0.11 eV, or 12% of r²SCAN+rVV10's value. RPBE, without dispersion, has the same sign as r²SCAN+rVV10.", "zero_point_term_to_add_eV": {"r²SCAN+rVV10": 0.02}}, {"quantity": "reaction energy", "definition": "The energy of the products apart less that of the reactants apart. It's negative where the step releases energy. The surface after was relaxed from this path's end, and may not be in its lowest form.", "eV": {"r²SCAN+rVV10": -0.14, "HSE06-D3(BJ)": -0.15, "rev-vdW-DF2": -0.05, "RPBE": 0.36, "ωB97M-V": -0.19, "r²SCAN+rVV10 on a finer k-mesh": -0.14, "r²SCAN+rVV10 in VASP": -0.14}, "agreement": "The slab's 4 methods with dispersion agree on the sign, and span 0.14 eV, or 100% of r²SCAN+rVV10's value. RPBE, without dispersion, has the opposite sign to r²SCAN+rVV10.", "zero_point_term_to_add_eV": {"r²SCAN+rVV10": -0.09}}, {"quantity": "reaction energy to the lowest product found", "definition": "The same equation's energy, to the lowest product of a separate search over sites and conformers, which a learned potential proposed and DFT relaxed. No path to that product was calculated. This case's series take this value. Its route or site, before it relaxed: in place of an OH bonded to one Sn, with the molecule's hydrogen going straight to the OH. In it Sn144 is bonded to O126, O135, O138, O151, O154 and O181; O181 is bonded to C182 and Sn144.", "eV": {"r²SCAN+rVV10": -0.38, "HSE06-D3(BJ)": -0.41, "rev-vdW-DF2": -0.25, "RPBE": 0.1, "ωB97M-V": -0.43, "r²SCAN+rVV10 on a finer k-mesh": -0.38, "r²SCAN+rVV10 in VASP": -0.38}, "agreement": "The slab's 4 methods with dispersion agree on the sign, and span 0.18 eV, or 47% of r²SCAN+rVV10's value. RPBE, without dispersion, has the opposite sign to r²SCAN+rVV10."}, {"quantity": "reaction energy before anything leaves", "definition": "The energy of the path's end less that of the reactants apart.", "eV": {"r²SCAN+rVV10": -0.82, "HSE06-D3(BJ)": -0.76, "rev-vdW-DF2": -0.6, "RPBE": 0.19, "ωB97M-V": -0.83, "r²SCAN+rVV10 on a finer k-mesh": -0.82, "r²SCAN+rVV10 in VASP": -0.83}, "agreement": "The slab's 4 methods with dispersion agree on the sign, and span 0.23 eV, or 28% of r²SCAN+rVV10's value. RPBE, without dispersion, has the opposite sign to r²SCAN+rVV10.", "zero_point_term_to_add_eV": {"r²SCAN+rVV10": 0.01}}, {"quantity": "desorption energy of what leaves", "definition": "The energy of the products apart less that of the path's end. It includes the surface's relaxation afterwards, and no barrier to it was searched for.", "eV": {"r²SCAN+rVV10": 0.68, "HSE06-D3(BJ)": 0.61, "rev-vdW-DF2": 0.55, "RPBE": 0.16, "ωB97M-V": 0.65, "r²SCAN+rVV10 on a finer k-mesh": 0.68, "r²SCAN+rVV10 in VASP": 0.68}, "agreement": "The slab's 4 methods with dispersion agree on the sign, and span 0.13 eV, or 19% of r²SCAN+rVV10's value. RPBE, without dispersion, has the same sign as r²SCAN+rVV10.", "zero_point_term_to_add_eV": {"r²SCAN+rVV10": -0.1}}], "rate_constants": {"about": "log₁₀ of rates in s⁻¹ over one saddle at one site, by harmonic transition-state theory. Each takes its method's energies, and r²SCAN+rVV10's quantum vibrations of the atoms that the zero-point terms cover, with those under 50 cm⁻¹ raised to that. The spread is that of the methods with dispersion. It isn't the whole error, since tunnelling, other paths, anharmonic motion and the other atoms' entropy are left out. None is given where a barrier is too low for the theory, or from a molecule that the method binds by under 3kT. They haven't been checked against measurements, and aren't rates of growth or etching.", "tables": [{"of": "From the gas over the saddle. It's for a free site and an ideal gas at 1 Torr, and holds while adsorbed molecules mostly desorb again. None is given where they would mostly fill the site.", "rates": [{"celsius": 100, "log10_per_second": {"r²SCAN+rVV10": -1.0, "HSE06-D3(BJ)": -2.9, "rev-vdW-DF2": -2.9, "RPBE": -16.4, "ωB97M-V": -2.4}, "spread_in_decades": 1.9}, {"celsius": 200, "log10_per_second": {"r²SCAN+rVV10": -0.9, "HSE06-D3(BJ)": -2.4, "rev-vdW-DF2": -2.4, "RPBE": -13.0, "ωB97M-V": -2.0}, "spread_in_decades": 1.5}, {"celsius": 300, "log10_per_second": {"r²SCAN+rVV10": -0.8, "HSE06-D3(BJ)": -2.0, "rev-vdW-DF2": -2.1, "RPBE": -10.8, "ωB97M-V": -1.7}, "spread_in_decades": 1.3}, {"celsius": 400, "log10_per_second": {"r²SCAN+rVV10": -0.7, "HSE06-D3(BJ)": -1.8, "rev-vdW-DF2": -1.8, "RPBE": -9.3, "ωB97M-V": -1.5}, "spread_in_decades": 1.1}]}, {"of": "From the adsorbed complex over the saddle. The molecule can desorb instead, so this doesn't rank gases by how readily they react.", "rates": [{"celsius": 100, "log10_per_second": {"r²SCAN+rVV10": 0.2, "HSE06-D3(BJ)": -1.1, "rev-vdW-DF2": -0.3, "RPBE": -5.0, "ωB97M-V": -0.3}, "spread_in_decades": 1.3}, {"celsius": 200, "log10_per_second": {"r²SCAN+rVV10": 2.7, "HSE06-D3(BJ)": 1.6, "rev-vdW-DF2": 2.3, "RPBE": null, "ωB97M-V": 2.3}, "spread_in_decades": 1.1}, {"celsius": 300, "log10_per_second": {"r²SCAN+rVV10": 4.3, "HSE06-D3(BJ)": 3.4, "rev-vdW-DF2": 4.0, "RPBE": null, "ωB97M-V": 4.0}, "spread_in_decades": 0.9}, {"celsius": 400, "log10_per_second": {"r²SCAN+rVV10": 5.5, "HSE06-D3(BJ)": 4.7, "rev-vdW-DF2": 5.2, "RPBE": null, "ωB97M-V": 5.2}, "spread_in_decades": 0.8}]}, {"of": "Backwards from the path's end over the saddle. The molecule can desorb instead, so this doesn't rank gases by how readily they react.", "rates": [{"celsius": 100, "log10_per_second": {"r²SCAN+rVV10": 0.7, "HSE06-D3(BJ)": -0.4, "rev-vdW-DF2": 1.7, "RPBE": null, "ωB97M-V": -0.8}, "spread_in_decades": 2.5}, {"celsius": 200, "log10_per_second": {"r²SCAN+rVV10": 3.0, "HSE06-D3(BJ)": 2.1, "rev-vdW-DF2": 3.8, "RPBE": null, "ωB97M-V": 1.7}, "spread_in_decades": 2.1}, {"celsius": 300, "log10_per_second": {"r²SCAN+rVV10": 4.4, "HSE06-D3(BJ)": 3.7, "rev-vdW-DF2": 5.1, "RPBE": null, "ωB97M-V": 3.4}, "spread_in_decades": 1.7}, {"celsius": 400, "log10_per_second": {"r²SCAN+rVV10": 5.4, "HSE06-D3(BJ)": 4.8, "rev-vdW-DF2": 6.0, "RPBE": null, "ωB97M-V": 4.6}, "spread_in_decades": 1.4}]}]}, "states": {"about": "All of these are r²SCAN+rVV10's, unless a key names another method. An atom's number is its place in the cell, and a bonded neighbour is any atom within about 1.3 times the sum of the covalent radii, which at a saddle can be a mere contact. Energies count from the surface before the step, with any arriving gas far away. An imaginary wavenumber is from DFT's curvature along a direction that the optimiser's model gave, so its size is a lower limit. Stiff vibrations are the harmonic ones above 1300 cm⁻¹, of the atoms around the reacting bonds alone. A slab's gap and edges are those of the whole thin slab at its k-points, surface states and underside included, so they aren't the material's own. Where a molecule has no bound empty level, its LUMO is a state of its box. The dipole is the whole cell's, and is positive where its positive end is on top.", "in_order": [{"state": "the surface before the step", "is": "a minimum", "lengths_Å": {"Sn144–O174": 2.02}, "stiff_vibrations_per_cm": [3735], "bonded_neighbours_Å": {"Sn144": "O174 2.02, O126 2.06, O138 2.07, O135 2.08, O151 2.09, O154 2.09", "O174": "H175 0.97, Sn144 2.02"}, "bader_charges_e": {"Sn144": 2.6, "O174": -1.24}, "gap_eV": {"r²SCAN+rVV10": 2.29, "HSE06-D3(BJ)": 3.39}, "band_edges_from_the_vacuum_eV": {"r²SCAN+rVV10": {"highest_filled": -7.49, "lowest_empty": -5.2}, "HSE06-D3(BJ)": {"highest_filled": -8.39, "lowest_empty": -5.0}}, "dipole_e_Å": 0.0}, {"state": "the arriving gas", "is": "a molecule of C₂HO₂F₃", "lengths_Å": {"O181–H188": 0.97}, "stiff_vibrations_per_cm": [1405, 1850, 3725], "bonded_neighbours_Å": {"O181": "H188 0.97, C182 1.34", "O183": "C182 1.19", "H188": "O181 0.97"}, "bader_charges_e": {"O181": -1.14, "O183": -1.18, "H188": 0.61}, "homo_lumo_gap_eV": {"r²SCAN+rVV10": 5.75, "HSE06-D3(BJ)": 7.22}}, {"state": "the adsorbed complex", "is": "a minimum off the path, the lowest that was found with the gas whole, which may lie at another site", "energy_eV": -0.88, "lengths_Å": {"O181–H188": 1.03, "H188–O174": 1.55, "O183–H180": 1.73}, "stiff_vibrations_per_cm": [1369, 1515, 1774, 2590, 3516], "bonded_neighbours_Å": {"O174": "H175 0.98, Sn144 2.05", "H180": "O171 0.98", "O181": "H188 1.03, C182 1.30", "O183": "C182 1.21", "H188": "O181 1.03"}, "bader_charges_e": {"O174": -1.25, "H180": 0.64, "O181": -1.22, "O183": -1.22, "H188": 0.66, "sum over the atoms from the gas": -0.06}, "gap_eV": {"r²SCAN+rVV10": 2.28, "HSE06-D3(BJ)": 3.39}, "dipole_e_Å": -0.26}, {"state": "the path's start", "is": "a minimum", "energy_eV": -0.83, "lengths_Å": {"H188–O174": 1.51, "Sn144–O183": 4.26, "O181–H188": 1.03, "Sn144–O174": 2.05}}, {"state": "the saddle", "is": "a saddle", "energy_eV": -0.01, "lengths_Å": {"H188–O174": 1.03, "Sn144–O183": 2.57, "O181–H188": 1.53, "Sn144–O174": 2.38}, "angles_deg": {"O181–H188–O174": 164, "Sn144–O174–H188": 105, "O174–Sn144–O183": 61}, "imaginary_wavenumber_per_cm": 83, "stiff_vibrations_per_cm": [1449, 1623, 1662, 2609, 3388], "bonded_neighbours_Å": {"Sn144": "O151 2.05, O138 2.06, O135 2.07, O154 2.07, O126 2.11, O174 2.38, O183 2.57", "O174": "H175 0.99, H188 1.03, Sn144 2.38", "O181": "C182 1.26", "O183": "C182 1.24, Sn144 2.57", "H188": "O174 1.03"}, "bader_charges_e": {"Sn144": 2.59, "O174": -1.26, "O181": -1.25, "O183": -1.24, "H188": 0.65}, "gap_eV": {"r²SCAN+rVV10": 1.86, "HSE06-D3(BJ)": 2.93}, "dipole_e_Å": -0.26}, {"state": "the path's end", "is": "a minimum", "energy_eV": -0.82, "lengths_Å": {"H188–O174": 0.96, "Sn144–O183": 2.08, "O181–H188": 3.98, "Sn144–O174": 4.23}, "stiff_vibrations_per_cm": [1387, 1665, 1741, 3588, 3859], "bonded_neighbours_Å": {"Sn144": "O126 2.05, O138 2.05, O135 2.05, O154 2.07, O151 2.07, O183 2.08", "O174": "H188 0.96, H175 0.97", "O181": "C182 1.21", "O183": "C182 1.29, Sn144 2.08", "H188": "O174 0.96"}, "bader_charges_e": {"Sn144": 2.63, "O174": -1.19, "O181": -1.21, "O183": -1.27, "H188": 0.59}, "gap_eV": {"r²SCAN+rVV10": 2.16, "HSE06-D3(BJ)": 3.28}, "dipole_e_Å": -0.12}, {"state": "the surface after the step", "is": "a minimum", "lengths_Å": {"Sn144–O183": 2.09}, "stiff_vibrations_per_cm": [1371, 1740], "bonded_neighbours_Å": {"Sn144": "O126 2.04, O135 2.05, O138 2.05, O151 2.07, O154 2.07, O183 2.09", "O181": "C182 1.21", "O183": "C182 1.30, Sn144 2.09"}, "bader_charges_e": {"Sn144": 2.63, "O181": -1.2, "O183": -1.28}, "gap_eV": {"r²SCAN+rVV10": 2.09, "HSE06-D3(BJ)": 3.22}, "band_edges_from_the_vacuum_eV": {"r²SCAN+rVV10": {"highest_filled": -7.79, "lowest_empty": -5.7}, "HSE06-D3(BJ)": {"highest_filled": -8.73, "lowest_empty": -5.51}}, "dipole_e_Å": -0.36}, {"state": "the leaving gas", "is": "a molecule of H₂O", "lengths_Å": {"H188–O174": 0.96}, "stiff_vibrations_per_cm": [1642, 3812, 3913], "bonded_neighbours_Å": {"O174": "H188 0.96, H175 0.96", "H188": "O174 0.96"}, "bader_charges_e": {"O174": -1.14, "H188": 0.57}, "homo_lumo_gap_eV": {"r²SCAN+rVV10": 7.22, "HSE06-D3(BJ)": 7.97}}]}, "structures": {"about": "Positions in Å of the reacting groups and the atoms that hold them, with the vacuum along +z. The slab is periodic in its plane, so two bonded atoms may be printed a cell apart. The minima and saddles are r²SCAN+rVV10's.", "the path's start": "O126 5.99 8.19 16.44; O135 3.84 8.46 18.25; O138 6.46 10.28 18.33; Sn144 5.89 8.30 18.49; O151 5.36 6.30 18.63; O154 7.96 8.13 18.68; O174 5.52 8.65 20.48; H175 4.83 8.00 20.75; O181 7.47 7.86 21.89; C182 7.13 6.65 22.26; O183 6.04 6.14 22.16; C184 8.31 5.90 22.93; F185 9.46 6.10 22.27; F186 8.47 6.34 24.19; F187 8.07 4.59 22.96; H188 6.67 8.25 21.37", "the saddle": "O126 5.98 8.21 16.50; O135 3.87 8.46 18.34; O138 6.43 10.23 18.47; Sn144 5.92 8.24 18.61; O151 5.33 6.27 18.54; O154 7.99 8.13 18.70; O174 5.05 9.04 20.68; H175 4.46 8.29 20.91; O181 7.14 8.69 22.06; C182 7.09 7.47 21.75; O183 6.49 6.98 20.78; C184 7.87 6.49 22.66; F185 9.15 6.42 22.26; F186 7.86 6.89 23.94; F187 7.36 5.25 22.61; H188 5.85 9.04 21.32", "the path's end": "O126 5.97 8.20 16.45; O135 3.89 8.47 18.43; O138 6.44 10.24 18.40; Sn144 5.93 8.26 18.49; O151 5.35 6.27 18.59; O154 8.00 8.12 18.62; O174 3.62 9.44 21.83; H175 3.68 8.52 21.51; O181 7.79 8.35 21.71; C182 6.70 7.87 21.48; O183 5.84 8.17 20.57; C184 6.15 6.78 22.45; F185 7.07 6.36 23.30; F186 5.13 7.32 23.17; F187 5.66 5.73 21.79; H188 4.09 9.45 22.67"}, "run_times": ["search for the step's paths with the learned potential PET-MAD and D3(BJ) (188 atoms): 4,485 s on 16 vCPUs (Intel Xeon).", "first guesses at the step's saddles with the learned potential PET-MAD and D3(BJ) (188 atoms): 617 s on 16 vCPUs (Intel Xeon).", "searches for saddles and their ends with a learned potential, and not DFT, 3 runs (188 atoms): 9 to 316 s each on one shared H100.", "relaxations with a learned potential, and not DFT, 2 runs (185 to 188 atoms): 35 to 52 s each on one shared H100.", "checks of the proposed structures with the learned potential PET-MAD and D3(BJ), 2 runs (188 atoms): 58 to 468 s each on 8 vCPUs (AMD EPYC).", "r²SCAN+rVV10 relaxation in our DFT code, with the learned potential PET-MAD choosing the steps, 10 runs (180 to 188 atoms): 66 to 414 s each on 16 vCPUs (AMD EPYC, Intel Xeon).", "r²SCAN+rVV10 single point in our DFT code, with a search for lower electronic states, 15 runs (180 to 188 atoms): 105 to 933 s each on 16 vCPUs (AMD EPYC, AMD EPYC 9755, Intel Xeon).", "r²SCAN+rVV10 relaxation of a molecule in our DFT code, with the learned potential PET-MAD choosing the steps, 2 runs (3 to 8 atoms): 32 to 41 s each on 8 vCPUs (AMD EPYC, AMD EPYC 9755).", "r²SCAN+rVV10 single point of a molecule in our DFT code, with a search for lower electronic states, 4 runs (3 to 8 atoms): 31 to 58 s each on 8 vCPUs (AMD EPYC, AMD EPYC 9755, Intel Xeon).", "r²SCAN+rVV10 search for saddles and their ends in our DFT code, with the learned potential PET-MAD choosing the steps (188 atoms): 2,920 s on 16 vCPUs (AMD EPYC).", "search for the lowest product with the learned potential PET-MAD and D3(BJ) (188 atoms): 494 s on 16 vCPUs (Intel Xeon).", "rev-vdW-DF2 single point in our DFT code, with a search for lower electronic states, 2 runs (180 to 185 atoms): 84 to 116 s each on 16 vCPUs (AMD EPYC, Intel Xeon).", "RPBE single point in our DFT code, with a search for lower electronic states, 2 runs (180 to 185 atoms): 57 to 151 s each on 16 vCPUs (AMD EPYC, Intel Xeon).", "HSE06-D3(BJ) single point in our DFT code, with a search for lower electronic states, 2 runs (180 to 185 atoms): 985 to 1,215 s each on 16 vCPUs (Intel Xeon).", "ωB97M-V single point in our DFT code, with a search for lower electronic states, 2 runs (180 to 185 atoms): 1,411 to 1,584 s each on 16 vCPUs (Intel Xeon).", "rev-vdW-DF2 single point of a molecule in our DFT code, with a search for lower electronic states, 2 runs (3 to 8 atoms): 19 to 48 s each on 8 vCPUs (AMD EPYC, Intel Xeon).", "RPBE single point of a molecule in our DFT code, with a search for lower electronic states, 2 runs (3 to 8 atoms): 10 to 16 s each on 8 vCPUs (AMD EPYC, AMD EPYC 9755).", "HSE06-D3(BJ) single point of a molecule in our DFT code, with a search for lower electronic states, 2 runs (3 to 8 atoms): 21 to 36 s each on 8 vCPUs (AMD EPYC, AMD EPYC 9755).", "ωB97M-V single point of a molecule in our DFT code, with a search for lower electronic states, 2 runs (3 to 8 atoms): 82 to 100 s each on 8 vCPUs (AMD EPYC, AMD EPYC 9755).", "rev-vdW-DF2 single points on 4 structures in our DFT code, with a search for lower electronic states (188 atoms): 710 s on 16 vCPUs (Intel Xeon).", "RPBE single points on 4 structures in our DFT code, with a search for lower electronic states (188 atoms): 380 s on 16 vCPUs (Intel Xeon).", "HSE06-D3(BJ) single points on 4 structures in our DFT code, with a search for lower electronic states (188 atoms): 1,738 s on 16 vCPUs (AMD EPYC).", "ωB97M-V single points on 4 structures in our DFT code, with a search for lower electronic states (188 atoms): 5,329 s on 16 vCPUs (AMD EPYC).", "r²SCAN+rVV10 single points on 4 structures in our DFT code, with a search for lower electronic states (188 atoms): 5,380 s on 16 vCPUs (Intel Xeon).", "r²SCAN+rVV10 force constants by finite differences in our DFT code, 5 runs (180 to 188 atoms): 971 to 2,410 s each on 16 vCPUs (AMD EPYC, Intel Xeon).", "r²SCAN+rVV10 force constants by finite differences in our DFT code, 2 runs (3 to 8 atoms): 83 to 148 s each on 8 vCPUs (AMD EPYC, Intel Xeon)."]}